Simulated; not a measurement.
{"formula": "Lu5Ge3O", "space_group": "I4/mcm", "property": "relaxed structure and formation energy", "method": {"name": "r²SCAN", "program": "dft", "known_error": "On alloys and other crystals with few anions or none in our tests, it missed measured formation enthalpies by 0.05 eV per atom and volumes by 1.5% on average. Its competing phases and elements may have used any of our builds. Put on one zero, their energies agreed within 0.13 meV per atom in nine of ten, but about one magnetic run in fifty ended in another state."}, "notes": ["The hull is built from a list of measured and predicted phases of these elements, in the same method. Most of those were relaxed by a learned potential and then loosely by DFT, which in a few left the potential's cell as it was.", "The states at the Fermi level are averaged over about 0.1 eV.", "A label such as Lu1 counts that element's sites, in the structure's order.", "The formation energy is relative to hcp Lu (ferromagnetic in r²SCAN, unlike the real metal; the moments lower that metal by about 25 meV per Lu atom), diamond Ge and O₂ molecules."], "caution": "Some of these results are doubtful; see the notes after them.", "structure": {"cell": {"a": 7.613, "c": 13.002}, "sites": [["Lu", "4c", 0, 0, 0], ["Lu", "16l", 0.1538, 0.6538, 0.1442], ["Ge", "4a", 0, 0, 0.25], ["Ge", "8h", 0.3531, 0.8531, 0], ["O", "4b", 0, 0.5, 0.25]], "relaxed_in": "r²SCAN", "before_relaxation": {"source": "a guess, made by putting other elements into a known structure and scaling its cell", "space_group": "I4/mcm", "cell": {"a": 7.589, "c": 13.362}, "sites": [["Lu", "4c", 0, 0, 0], ["Lu", "16l", 0.1642, 0.6642, 0.148], ["Ge", "4a", 0, 0, 0.25], ["Ge", "8h", 0.3827, 0.8827, 0], ["O", "4b", 0, 0.5, 0.25]]}}, "values": {"formation_energy_eV_per_atom": -1.419, "energy_above_hull_meV_per_atom": 33, "cohesive_energy_eV_per_atom": 5.43, "band_gap_eV": 0.0, "states_at_fermi_level_per_eV_per_atom": 0.42, "unenhanced_sommerfeld_coefficient_mJ_per_K2_per_mol_of_atoms": 1.0, "density_g_per_cm3": 9.77, "volume_Å3_per_atom": 20.93, "magnetic_order": "ferromagnetic", "kind_of_order_is_decided_in_this_method": true, "net_moment_μB_per_formula_unit": 1.01, "dimensions_of_bonding": 3, "is_polar": false, "nearest_neighbours_Å": {"Lu–O": 2.15, "Lu–Ge": 2.85}, "neighbours": {"Lu1": "6 Ge (4 at 2.91 and 2 at 3.25 Å) and 8 Lu at 3.44 Å", "Lu2": "1 O at 2.15 Å, 5 Ge (1 at 2.85, 2 at 2.96 and 2 at 3.20 Å) and 6 Lu (1 at 3.31, 3 at 3.44 and 2 at 3.61 Å)", "Ge1": "10 Lu (8 at 3.20 and 2 at 3.25 Å)", "Ge2": "8 Lu (2 at 2.85, 2 at 2.91 and 4 at 2.96 Å)", "O": "4 Lu at 2.15 Å [OLu₄ tetrahedron, angles 101 to 114°]"}, "shortest_distances_of_other_pairs_Å": {"Ge–Ge": 3.16}, "lowest_mixture_of_other_formulas": [{"formula": "Lu4Ge3", "space_group": "I-43d", "share_of_atoms": 0.518, "formation_energy_eV_per_atom": -0.921, "structure_is_by_analogy": true}, {"formula": "Lu5Ge3", "space_group": "P6_3/mcm", "share_of_atoms": 0.296, "formation_energy_eV_per_atom": -0.871, "structure_is_from": "the Materials Project"}, {"formula": "Lu2O3", "space_group": "Ia-3", "share_of_atoms": 0.185, "formation_energy_eV_per_atom": -3.86, "structure_is_from": "the Materials Project"}], "energy_above_that_mixture_meV_per_atom": 31}, "notes_on_the_results": {"notes": ["DFT reaches this structure both by itself and after a learned potential has taken the relaxation's first steps. No distortion of lower symmetry was looked for, except any that an order of spins or orbitals brings, so the crystal may be unstable against one.", "The crystal lies 33 meV per atom above another structure of this formula, one built by analogy with a form of La₅Ge₃O, in space group P6_3/mcm. That structure has a formation energy of −1.452 eV per atom and 19.6 Å³ per atom, and is listed with 18 atoms in its primitive cell. On its own mesh of k-points, that structure's gap is zero in r²SCAN.", "DFT often gives a metal weak moments that the real one lacks, so this one's may not be real."]}, "run_times": {"relaxation_and_ground_state": ["The learned potential PET-MAD, first guess at the structure, which DFT may not use (18 atoms): 14 s on 4 vCPUs (AMD EPYC).", "r²SCAN single point, 3 runs (18 atoms): from 21 s (5×5×5 k-mesh, light settings) to 31 s (3×3×3 k-mesh, spin-polarised) on 4 vCPUs (AMD EPYC), summing to 81 s.", "r²SCAN single point, 9 runs (18 atoms): from 12 s (245 k-points) to 89 s (5×5×5 k-mesh, spin-polarised, light settings) on 16 vCPUs (AMD EPYC), summing to 5.0 min.", "r²SCAN relaxation, 4 runs (18 atoms): from 14 s (5×5×5 k-mesh, 4 steps) to 33 s (5×5×5 k-mesh, spin-polarised, 5 steps) on 16 vCPUs (AMD EPYC), summing to 91 s.", "r²SCAN single point with band energies (18 atoms, 245 k-points, bands at 70 k-points, spin-polarised): 50 s on 16 vCPUs (AMD EPYC).", "Together these used 2.1 vCPU-hours."]}}